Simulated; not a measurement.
{"formula": "Cs2KBP2", "space_group": "C2/m", "property": "phonon spectrum", "method": {"name": "harmonic phonons by finite displacements in r²SCAN+rVV10", "program": "The DFT code for the forces and phonopy 4.13 for the interpolation, with our own scripts for the force constants and sums", "known_error": "In our tests of r²SCAN on insulators without moments, the highest optical frequency at Γ, without any longitudinal shift, was typically 1.3% from the measured one (91 crystals) and the entropy at 298 K 1.2% (62), with nine in ten within about 6 and 4%, but one soft polar mode was 30% too low."}, "notes": ["The force constants are from frozen waves at 6 distinct wavevectors, on a superlattice that is at least 10 Å across.", "The LO–TO splitting is from Born charges and ε∞ found by perturbation theory with r²SCAN.", "The optical frequencies at Γ are without the shift of the longitudinal modes.", "The sums over the modes are given whether or not the crystal survives to each temperature, and leave out anharmonicity and thermal expansion.", "An instability between the calculated wavevectors could be missed, as could a weak one to a uniform strain.", "The Debye temperature is that of a Debye spectrum with the same mean frequency, and can lie far from the usual one, which rests on the sound waves.", "The dispersion's lines are in the reciprocal axes of the conventional cell, and run from Γ up to the wave that doubles the primitive cell. A point with * is interpolated, which is least sure for the lowest branches, and can make a real mode imaginary. At ζ = 0 the longitudinal modes have their shift for that direction.", "Wavevectors q are in the reciprocal axes of the conventional cell.", "The remaining notes are on the crystal's structure and ground state.", "The gap in r²SCAN+rVV10 is typically 20 to 30% too narrow, by our tests."], "values": {"has_imaginary_modes": false, "highest_frequency_cm-1": 1162, "optical_frequencies_at_gamma_cm-1": [34, 35, 39, 40, 47, 47, 54, 56, 67, 72, 77, 79, 80, 82, 92, 94, 102, 117, 123, 143, 151, 164, 165, 167, 167, 347, 360, 362, 388, 494, 496, 1127, 1140], "highest_longitudinal_frequency_at_gamma_cm-1": 1162, "frequencies_at_zone_boundary_cm-1": {"q = (0, 0, 1/2)": [20, 22, 24, 24, 33, 38, 46, 46, 47, 54, 56, 62, 70, 73, 77, 79, 87, 97, 102, 102, 117, 119, 144, 151, 167, 167, 175, 179, 348, 360, 362, 388, 494, 496, 1142, 1146], "q = (1, 0, 1/2)": [26, 29, 33, 41, 41, 44, 47, 48, 51, 52, 55, 55, 60, 71, 76, 78, 90, 97, 101, 106, 116, 124, 146, 149, 163, 166, 170, 171, 348, 361, 362, 387, 494, 497, 1139, 1158], "q = (1/2, 1/2, 0)": [27, 33, 39, 39, 42, 47, 48, 50, 51, 52, 55, 58, 70, 77, 79, 81, 87, 92, 110, 129, 132, 136, 139, 148, 152, 160, 164, 169, 348, 360, 363, 388, 493, 496, 1125, 1134], "q = (1, 0, 0)": [28, 30, 33, 36, 36, 47, 48, 49, 50, 50, 50, 59, 64, 72, 74, 78, 84, 100, 101, 108, 116, 124, 149, 149, 157, 166, 170, 172, 348, 361, 362, 387, 495, 498, 1137, 1157], "q = (1/2, 1/2, 1/2)": [30, 34, 37, 43, 43, 47, 47, 49, 52, 53, 57, 60, 69, 76, 78, 80, 87, 90, 110, 126, 133, 136, 144, 146, 153, 157, 167, 168, 348, 360, 363, 388, 493, 496, 1125, 1134]}, "dispersion_cm-1": {"(ζ, 0, 0)": {"ζ = 0": [0, 0, 0, 34, 35, 39, 40, 47, 48, 54, 56, 67, 75, 77, 79, 82, 83, 94, 99, 102, 117, 126, 143, 151, 165, 167, 167, 186, 347, 361, 362, 388, 494, 497, 1130, 1160], "ζ = 1/2*": [15, 21, 28, 34, 38, 40, 46, 47, 50, 53, 55, 65, 67, 69, 73, 81, 85, 101, 103, 104, 116, 119, 144, 153, 162, 165, 170, 178, 348, 361, 362, 387, 495, 498, 1136, 1156], "ζ = 1": [28, 30, 33, 36, 36, 47, 48, 49, 50, 50, 50, 59, 64, 72, 74, 78, 84, 100, 101, 108, 116, 124, 149, 149, 157, 166, 170, 172, 348, 361, 362, 387, 495, 498, 1137, 1157]}, "(0, ζ, 0)": {"ζ = 0": [0, 0, 0, 34, 35, 40, 40, 47, 47, 54, 56, 67, 72, 79, 79, 80, 82, 92, 94, 102, 123, 134, 143, 151, 164, 165, 167, 195, 347, 360, 362, 389, 494, 497, 1127, 1140], "ζ = 1/2*": [28, 32, 39, 40, 43, 45, 48, 50, 52, 54, 56, 61, 70, 74, 80, 81, 86, 89, 110, 124, 134, 136, 142, 144, 153, 157, 167, 169, 348, 360, 363, 388, 493, 496, 1124, 1134], "ζ = 1": [28, 30, 33, 36, 36, 47, 48, 49, 50, 50, 50, 59, 64, 72, 74, 78, 84, 100, 101, 108, 116, 124, 149, 149, 157, 166, 170, 172, 348, 361, 362, 387, 495, 498, 1137, 1157]}, "(0, 0, ζ)": {"ζ = 0": [0, 0, 0, 34, 35, 39, 40, 47, 48, 54, 56, 67, 72, 77, 79, 82, 84, 94, 98, 102, 117, 123, 143, 156, 165, 167, 167, 184, 348, 360, 362, 388, 494, 497, 1140, 1148], "ζ = 1/4*": [12, 12, 21, 30, 32, 36, 44, 47, 50, 54, 56, 66, 72, 73, 77, 79, 88, 96, 99, 102, 117, 121, 143, 153, 167, 167, 170, 182, 348, 360, 362, 388, 494, 496, 1141, 1147], "ζ = 1/2": [20, 22, 24, 24, 33, 38, 46, 46, 47, 54, 56, 62, 70, 73, 77, 79, 87, 97, 102, 102, 117, 119, 144, 151, 167, 167, 175, 179, 348, 360, 362, 388, 494, 496, 1142, 1146]}}, "density_of_states": {"bin_width_cm-1": 100, "percent_of_modes": [50, 28, 0, 11, 6, 0, 0, 0, 0, 0, 0, 6]}, "mean_frequency_cm-1": 199, "mean_frequency_by_element_cm-1": {"Cs": 51, "K": 113, "B": 554, "P": 212}, "debye_temperature_of_the_mean_frequency_K": 381, "widest_gap_cm-1": 626, "branch_groups": [{"branches": 28, "range_cm-1": [0, 195], "kinetic_energy_percent": {"Cs": 43, "P": 33, "K": 21}}, {"branches": 1, "range_cm-1": [347, 348], "kinetic_energy_percent": {"B": 90, "P": 10}}, {"branches": 2, "range_cm-1": [360, 363], "kinetic_energy_percent": {"B": 90}}, {"branches": 1, "range_cm-1": [387, 389], "kinetic_energy_percent": {"B": 93}}, {"branches": 2, "range_cm-1": [493, 498], "kinetic_energy_percent": {"P": 100}}, {"branches": 2, "range_cm-1": [1124, 1162], "kinetic_energy_percent": {"B": 85, "P": 15}}], "zero_point_energy_meV_per_atom": 37.0, "vibrational_free_energy_meV_per_atom": {"50 K": 35, "100 K": 27, "200 K": -1, "298 K": -39, "600 K": -197, "1000 K": -465}, "vibrational_entropy_J_per_K_mol_atoms": {"50 K": 9.6, "100 K": 19.8, "200 K": 33.0, "298 K": 41.6, "600 K": 57.8, "1000 K": 70.2}, "isochoric_heat_capacity_J_per_K_mol_atoms": {"50 K": 12.1, "100 K": 17.1, "200 K": 20.8, "298 K": 22.3, "600 K": 23.9, "1000 K": 24.5}, "isochoric_specific_heat_at_298_K_J_per_g_K": 0.353, "mean_on_site_force_constant_N_per_m": {"Cs": 24, "K": 34, "B": 285, "P": 163}, "rms_displacement_along_one_axis_at_298_K_Å": {"Cs": 0.188, "K": 0.191, "B": 0.154, "P": 0.181}, "rms_displacement_along_one_axis_at_0_K_Å": {"Cs": 0.054, "K": 0.07, "B": 0.072, "P": 0.069}, "rms_displacement_by_axis_at_298_K_Å": {"Cs": {"a": 0.208, "b": 0.167, "c": 0.182}, "K": {"a": 0.204, "b": 0.179, "c": 0.206}, "B": {"a": 0.174, "b": 0.137, "c": 0.145}, "P": {"a": 0.19, "b": 0.177, "c": 0.172}}}, "structure": {"cell": {"a": 13.274, "b": 5.456, "c": 13.108, "beta": 119.03}, "sites": [["Cs", "4i", 0.3213, 0, 0.4083], ["Cs", "4i", 0.4846, 0, 0.8202], ["K", "4i", 0.2032, 0, 0.8643], ["B", "2a", 0, 0, 0], ["B", "2c", 0, 0, 0.5], ["P", "4i", 0.0288, 0, 0.3812], ["P", "4i", 0.1523, 0, 0.085]], "relaxed_in": "r²SCAN+rVV10", "starting_structure": "a calculated one from the Alexandria database"}, "ground_state": {"method": "r²SCAN+rVV10", "program": "dft", "energy_above_hull_meV_per_atom": 14, "magnetic_order": "none"}, "notes_on_the_results": {"notes": ["The zone's boundary is listed only where a wave doubles the cell. The softest mode there has 74% of its kinetic energy on Cs, 14% on K and 11% on P, and moves the atoms mostly along a. Cs moves furthest."]}, "run_times": {"this_property": ["r²SCAN+rVV10 single point, 106 runs: from 13 s (12 atoms, 120 k-points) to 70 s (24 atoms, 60 k-points) on 16 vCPUs (Intel Xeon), summing to 65 min.", "r²SCAN DFPT permittivity and Born charges with their ground state (12 atoms, 40 k-points, further k-points of its own for the field's response): 23 s on 16 vCPUs (Intel Xeon).", "phonopy, phonon spectrum and thermal properties from given force constants (12 atoms): 5 s on 4 vCPUs (AMD EPYC).", "phonopy, phonon density of states from given force constants (12 atoms): 3 s on 4 vCPUs (AMD EPYC).", "phonopy, phonon dispersion from given force constants (12 atoms): 2 s on 4 vCPUs (AMD EPYC).", "Together these used 17 vCPU-hours."]}}